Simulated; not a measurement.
{"formula": "Sc6Mg5Sn", "space_group": "Cmmm", "property": "plasma frequency and Fermi velocity", "method": {"name": "r²SCAN", "program": "The DFT code and BoltzTraP2 26.3.1", "known_error": "In our tests on 28 metals, its plasma frequencies missed the measured ones by 13% in the median and were mostly too high, most of all in the magnets Fe and FeSn, at 1.7 and 2.6 times the measured."}, "notes": ["BoltzTraP2 interpolated the bands from 2062 irreducible k-points. The sums over the Fermi surface are at 300 K, without spin–orbit coupling, averaged over magnetic domains. The plasma frequency is Drude's, unscreened. All electrons are taken to have one mean free path λ, which isn't calculated. Correlations that make electrons heavier are left out.", "These are the figures of the magnetic order that is given, and can change much with that order."], "caution": "The crystal's structure or ground state is in some doubt; see the notes after the results.", "structure": {"cell": {"a": 5.077, "b": 15.25, "c": 7.081}, "sites": [["Sc", "4k", 0, 0, 0.2512], ["Sc", "8n", 0, 0.3335, 0.2487], ["Mg", "2b", 0.5, 0, 0], ["Mg", "4i", 0, 0.166, 0], ["Mg", "4j", 0, 0.1716, 0.5], ["Sn", "2c", 0.5, 0, 0.5]], "relaxed_in": "r²SCAN", "starting_structure": "a calculated one from the Alexandria database"}, "values": {"plasma_frequency_eV": 2.14, "rms_fermi_velocity_1e5_m_per_s": 2.34, "resistivity_times_mean_free_path_1e-16_ohm_m2": 27.6, "lowest_plasma_frequency_eV": 1.96, "highest_plasma_frequency_eV": 2.37, "resistivity_times_mean_free_path_along_best_axis_1e-16_ohm_m2": 23.7, "resistivity_times_mean_free_path_along_worst_axis_1e-16_ohm_m2": 31.5}, "ground_state": {"method": "r²SCAN", "program": "dft", "energy_above_hull_meV_per_atom": 15, "magnetic_order": "antiferromagnetic"}, "notes_on_the_results": {"notes": ["The plasma frequency is 2.37 eV along a, 2.06 along b and 1.96 along c, with a root mean square of 2.14. On their own k-mesh, these sums have 0.73 states per eV and atom at the Fermi level.", "The resistivity times λ is 23.7 × 10⁻¹⁶ Ω m² along a, 28.8 along b and 31.5 along c, with a harmonic mean of 27.6.", "The remaining notes are on the crystal's structure and ground state.", "DFT often gives a metal weak moments that the real one lacks, so this one's may not be real.", "In its magnetic order, a distortion strains the crystal by up to 1.4% and shifts atoms by up to 0.02 Å, which is averaged out in the structure that is given."]}, "run_times": {"this_property": ["r²SCAN single point with band energies, 13 runs (24 atoms, 192 k-points, spin-polarised): from 61 s (bands at 48 k-points) to 4.7 min (bands at 320 k-points) on 16 vCPUs (AMD EPYC), summing to 49 min.", "BoltzTraP2, band interpolation and Boltzmann transport, 5 runs (24 atoms, 24 bands): from 5 s (48 irreducible k-points) to 33 s (2,062 irreducible k-points) on 4 vCPUs (AMD EPYC), summing to 62 s.", "Together these used 13 vCPU-hours."]}}